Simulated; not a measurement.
{"formula": "Nb6FeCo", "space_group": "Pm-3", "property": "magnetic ordering temperature, exchange couplings and magnons", "method": {"name": "r²SCAN linear response, with a classical Monte Carlo", "program": "The DFT code and UppASD 6.0.2"}, "notes": ["The spins are turned slightly, with all the electrons free to relax, and the energy is mapped on E = −Σ J e·e over pairs of unit vectors, so a positive J favours parallel spins.", "The model leaves out anisotropy, which can hold a collinear order against a small gain.", "The Curie–Weiss temperature is much rougher than an ordering temperature, and can have the wrong sign where couplings compete.", "A coupling's neighbours are the number of such pairs that an atom of its first site has, on average.", "The remaining notes are on the crystal's structure and ground state.", "r²SCAN puts the magnetic metals Cr, Fe and Co too low in energy beside many of their compounds, so one that has been made can seem unstable, most of all where that element is among its competing phases.", "r²SCAN can give a metal moments that are too large, or that the real one lacks, and can choose the wrong order."], "caution": "Some of these results are doubtful; see the notes after them.", "structure": {"cell": {"a": 5.087}, "sites": [["Nb", "6f", 0.25, 0, 0.5], ["Co", "1a", 0, 0, 0], ["Fe", "1b", 0.5, 0.5, 0.5]], "relaxed_in": "r²SCAN", "starting_structure": "a guess, made by putting other elements into a structure that a learned potential had relaxed, and scaling its cell"}, "values": {"neel_temperature_K": null, "mean_field_temperature_K": null, "curie_weiss_temperature_K": -272, "model_keeps_the_order": false, "magnon_bandwidth_meV": null, "mean_spins_by_hirshfeld_partitioning_μB": {"Co": 1.33, "Fe": 2.39}, "chief_couplings": [{"pair": "Co–Fe", "distance_Å": 4.41, "neighbours": 8, "spins": "half opposed", "J_meV": 7.1}, {"pair": "Co–Fe", "distance_Å": 8.44, "neighbours": 12, "spins": "opposed", "J_meV": 0.8}, {"pair": "Co–Fe", "distance_Å": 8.44, "neighbours": 12, "spins": "parallel", "J_meV": 0.3}, {"pair": "Co–Co", "distance_Å": 5.09, "neighbours": 6, "spins": "opposed", "J_meV": -7.7}, {"pair": "Co–Co", "distance_Å": 8.81, "neighbours": 8, "spins": "opposed", "J_meV": 2.4}, {"pair": "Co–Co", "distance_Å": 10.17, "neighbours": 6, "spins": "parallel", "J_meV": -1.7}, {"pair": "Fe–Fe", "distance_Å": 5.09, "neighbours": 6, "spins": "opposed", "J_meV": -24.4}, {"pair": "Fe–Fe", "distance_Å": 10.17, "neighbours": 6, "spins": "parallel", "J_meV": -2.2}]}, "ground_state": {"method": "r²SCAN", "program": "dft", "energy_above_hull_meV_per_atom": 64, "magnetic_order": "antiferromagnetic"}, "notes_on_the_results": {"notes": ["In this calculation it is a metal. The spins of Co and Fe are given the atoms' own moments, by Hirshfeld's partitioning, since the DFT code's figure for the moment that turns with each is much smaller, or of the other sign. The magnons depend on that choice, and are rough.", "All of one atom's couplings add up to: Co +18.0, Fe +136 meV. In such a sum each counts as positive where it favours this order. The model fades them out between 12 and 24 Å, and each sum is of the faded ones, though the chief couplings are given whole. In the model, parallel spins lie 52 meV per spin above this order, with the structure held.", "Cooled in UppASD, the model ends in a spiral or canted state, 3.0 meV per spin below this order. That gain is 7.2% of the cooled state's energy. In that state the Co–Fe pairs at 4.41 Å that are opposed in this order have a mean cosine of 0.00, and the Co–Fe pairs at 4.41 Å that are parallel in this order have a mean cosine of 0.00.", "In a classical Monte Carlo (UppASD) the cooled state orders at 353 K, against 526 K in mean field. Since that state isn't the collinear order that was calculated, neither of its temperatures is given as a value. Couplings from small turns may not hold so far from the calculated order, so they suggest only that turning some spins would lower it.", "The response is on a k-mesh of 343 points, with a smearing of 0.1 eV.", "A metal's distant couplings converge slowly. In our test on 142 metals of up to 16 atoms, by the force theorem, a k-mesh 1.5 times as fine, with the couplings faded out by 36 Å, changed the mean-field temperature by a median 1%. It changed those stiffnesses and magnon speeds that we would give as values by a median 3%, and one in ten by over 14%, and it reversed the order's stability against small turns in 9 of the metals."]}, "run_times": {"this_property": ["r²SCAN single point (16 atoms, 4×4×4 k-mesh, spin-polarised, light settings): 20 s on 4 vCPUs (AMD EPYC).", "r²SCAN single point with exchange couplings (16 atoms, 7×7×7 k-mesh, spin-polarised): 8.6 min on 16 vCPUs (Intel Xeon).", "UppASD, classical Heisenberg Monte Carlo temperature scan with the model's ground state (4 spins and 1,784 couplings per cell, supercells of some thousands of spins): 9.0 min on 2 vCPUs (AMD EPYC).", "Together these used 2.6 vCPU-hours."]}}